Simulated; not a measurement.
{"formula": "Bi2Mo3O12", "space_group": "P2_1/c", "property": "point defect", "of": {"defect": "Cl on O's site", "site": ["O", "4e", 0.3754, 0.2069, 0.4284]}, "method": {"name": "HSE06 supercell at one k-point, with the atoms held where r²SCAN left them after a search in PBEsol, and corrected for its size", "program": "VASP 6.6.1, with our DFT code for the band gap and the permittivities, and pydefect 0.10.1 for the correction", "known_error": "Twenty donors' levels were 0.13 eV from measured ones on average, but the eight deeper than 0.1 eV were 0.3 off and the worst 1.2."}, "notes": ["Charges from +1 to −1 were calculated, in a supercell of 136 atoms whose images lie 12.0 Å apart. There, at one mean-value k-point, away from Γ, VASP relaxed twelve defect structures with PBEsol, and then, with r²SCAN, the best at each charge that the defect held. A relaxation stops, often at its first step in the second functional, once it is predicted to gain under 4 meV more in the first or 8 meV in the second, and that gain is counted. One that runs out of steps may have up to 50 meV left. The size correction (after Kumagai and Oba) uses a static permittivity of 18 to 37 by axis. Of three sites it is on the one that is lowest at a charge of +1, by 0.29 and 0.91 eV in PBEsol. Its other charges were started only there, and on another site its levels may differ. Of the twelve sites that O has, only three were calculated.", "Only the nearest neighbours are listed, so longer bonds may be left out.", "In such a compound of Bi and Mo, HSE06's gap may be too wide as well as too narrow, and the levels' depths err with it.", "The remaining notes are on the crystal's structure and ground state.", "With spin–orbit coupling a gap in r²SCAN is usually too narrow, so it needn't be nearer the real one than the gap without."], "caution": "Some of these results are doubtful; see the notes after them.", "values": {"host_band_gap_eV": 3.68, "stable_charges": [1, 0], "transition_levels": [{"charges": "+1/0", "above_valence_band_eV": 2.8, "below_conduction_band_eV": 0.88}]}, "structure": {"cell": {"a": 7.709, "b": 11.463, "c": 11.951, "beta": 114.61}, "sites": [["Bi", "4e", 0.09, 0.1294, 0.4181], ["Bi", "4e", 0.2634, 0.6329, 0.7562], ["Mo", "4e", 0.0435, 0.6139, 0.4191], ["Mo", "4e", 0.2601, 0.1321, 0.8006], ["Mo", "4e", 0.4241, 0.6501, 0.1073], ["O", "4e", 0.0444, 0.2087, 0.8007], ["O", "4e", 0.0606, 0.0542, 0.2394], ["O", "4e", 0.1276, 0.2108, 0.0783], ["O", "4e", 0.1345, 0.5493, 0.5777], ["O", "4e", 0.1564, 0.0584, 0.6603], ["O", "4e", 0.2219, 0.6962, 0.1489], ["O", "4e", 0.2319, 0.7043, 0.4328], ["O", "4e", 0.2962, 0.5606, 0.9791], ["O", "4e", 0.3035, 0.0289, 0.9111], ["O", "4e", 0.3754, 0.2069, 0.4284], ["O", "4e", 0.4568, 0.0503, 0.2799], ["O", "4e", 0.4881, 0.185, 0.7973]], "relaxed_in": "r²SCAN", "starting_structure": "a calculated one from the Materials Project"}, "ground_state": {"method": "r²SCAN", "program": "our DFT code", "energy_above_hull_meV_per_atom": 0, "magnetic_order": "none"}, "notes_on_the_results": {"notes": ["VASP then ran HSE06 on three of the defect's structures and on the perfect cell, with the atoms held. Those are the states that were stable in r²SCAN or might become so, and the hybrid hasn't tested any other charge. The valence-band top is the perfect cell's highest level, moved by r²SCAN's step from its k-point to the true top, and the gap of 3.7 eV is HSE06's by our DFT code. These values leave out spin–orbit coupling, which narrows the ground state's gap by 0.17 eV.", "As the Fermi level rises through the gap, the defect's charge goes from +1 to 0. (+1/0) lies 2.80 eV above the valence-band top and 0.88 eV below the conduction-band bottom. No negative state was found to be stable in the gap (though the crossing (0/−1) lies only 0.08 eV inside the conduction band).", "Counting from the valence-band top, the study from r²SCAN's energies, in the same gap, has (+1/0) at 2.86 eV; (0/−1) at 3.56 eV.", "At a charge of +1, it has 1 Mo at 2.48 Å, 2 Bi at 2.81 to 3.00 Å and 4 O at 2.82 to 2.98 Å, where O had 1 Mo at 1.88 Å, 1 Bi at 2.33 Å and 3 O at 2.42 to 2.96 Å, and lies 1.0 Å off the site. At a charge of 0, with one unpaired electron and 77% of the atoms' spin on one Mo, it has 1 Mo at 2.46 Å, 2 Bi at 2.80 to 2.94 Å and 2 O at 2.84 Å, where O had 1 Mo at 1.88 Å, 1 Bi at 2.33 Å and 1 O at 2.96 Å, and lies 1.1 Å off the site.", "At a charge of −1, HSE06 leaves a force of 1.6 eV/Å, net of any in the perfect cell, on an atom of a localised state that misses being stable by 0.08 eV, so that state might gain up to some tenths of an eV by relaxing.", "At a charge of −1 the extra electrons spread widely from each of the search's usual starting structures that settled in PBEsol, whose conduction band lies too low. So four distorted starting structures were relaxed again at a k-point where that band lies 0.07 eV higher. The lowest structure that kept those electrons localised was relaxed in r²SCAN at the usual k-point, and kept them there too.", "Another form of this crystal is 1 meV per atom lower, so this one may be unstable to a distortion that this supercell can't hold.", "The remaining notes are on the crystal's structure and ground state.", "The ground state's band edges weren't searched for again with spin–orbit coupling, so its gap with that may be too wide.", "Without spin–orbit coupling, a wide gap in r²SCAN of an oxide of Bi is typically within about 10% of the measured edge of absorption."]}, "run_times": {"this_property": ["Our DFT code, r²SCAN single point (68 atoms, 12 k-points): 19 s on 16 vCPUs (AMD EPYC).", "Our DFT code, HSE06 single point with band energies (68 atoms, 6 k-points, bands at 3 k-points): 7.0 min on 32 vCPUs (AMD EPYC).", "Our DFT code, r²SCAN single point with band energies (68 atoms, 24 k-points, bands at 4 k-points): 31 s on 16 vCPUs (AMD EPYC).", "Our DFT code, r²SCAN DFPT Γ-point phonons, permittivity and Born charges with their ground state (68 atoms, 20 k-points, further k-points of its own for the field's response): 13 min on 16 vCPUs (AMD EPYC).", "pydefect, finite-size charge corrections, 14 runs: 2 to 4 s each on 4 vCPUs, summing to 37 s.", "Its runs, timed or not, include those on the perfect crystal, and the semilocal search for the defect's structures."]}}